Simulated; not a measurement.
{"formula": "Ho5Re2O12", "space_group": "C2/m", "property": "effective masses", "method": {"name": "r²SCAN without spin–orbit coupling or phonons, as the bare bands' conductivity masses, averaged over each edge's carriers at 300 K", "program": "Our DFT code and BoltzTraP2 26.3.1", "known_error": "Our tests don't cover masses that fail their checks, or that are from a gap under 0.1 eV."}, "notes": ["Carrier masses, by BoltzTraP2 on our DFT code's bands in r²SCAN without spin–orbit coupling, whose gap is 0.09 eV. They are averaged over the carriers in all of a band edge's valleys at 300 K, with one relaxation time. Below, k is in the reciprocal axes of the conventional cell. The figures in these notes are only a guide, and aren't given as values.", "Values are capped at 50 mₑ. A heavier mass is only rough, and the interpolation's noise can make it far too light.", "The remaining notes are on the crystal's structure and ground state.", "Ho is calculated as trivalent, with its 4f electrons held in the core, so their moment and levels are left out. Its PAW file is pslibrary's, regenerated with an added f projector that was set by agreement with VASP.", "The ground state's band edges weren't searched for again with spin–orbit coupling, so its gap with that may be too wide. The ground state's two gaps alone don't show whether spin–orbit coupling has inverted the bands.", "The ground state's values with spin–orbit coupling are our DFT code's without it, plus the changes that VASP finds in r²SCAN, since our DFT code can't add it with our PAW files that hold 4f electrons in the core.", "r²SCAN can choose the wrong magnetic order, or give one to a crystal that really has none."], "caution": "Some of these results are doubtful; see the notes after them.", "values": {"electron_mass_mₑ": null, "hole_mass_mₑ": null}, "structure": {"cell": {"a": 12.307, "b": 5.594, "c": 7.457, "beta": 107.94}, "sites": [["Ho", "2a", 0, 0, 0], ["Ho", "4i", 0.3034, 0, 0.1413], ["Ho", "4i", 0.3143, 0, 0.6752], ["Re", "4h", 0, 0.2132, 0.5], ["O", "4i", -0.0013, 0, 0.7066], ["O", "4i", 0.4989, 0, 0.3224], ["O", "8j", 0.154, 0.2521, 0.0736], ["O", "8j", 0.1651, 0.2532, 0.5844]], "relaxed_in": "r²SCAN", "starting_structure": "a measured one from the Crystallography Open Database"}, "ground_state": {"method": "r²SCAN", "program": "our DFT code", "energy_above_hull_meV_per_atom": 0, "magnetic_order_without_4f_moments": "ferromagnetic", "kind_of_order_is_decided_in_this_method": false}, "notes_on_the_results": {"notes": ["Electrons, whose edge lies at the zone-boundary point k = (0.5, 0.5, 0): 0.35 mₑ along b, 2.06 at 5° from c and 3.74 at 5° from the normal to the bc plane, with a harmonic mean of 0.82. Their density-of-states mass, that of one band with both spins which would hold as many carriers as all their valleys do, is 1.71 mₑ. At the edge's own wavevector, the next band of its spin lies 1.15 eV higher. Among the states within 0.1 eV of the edge, that vertical distance falls to about 1.05 eV. The other spin's edge lies about 0.19 eV higher.", "Holes, whose edge lies at the zone-boundary point k = (0.5, 0.5, −0.5): 0.54 mₑ along b, 4.16 along a and 50 normal to the ab plane, with a harmonic mean of 1.41. Their band comes within 0.02 eV of that edge at the zone-boundary point k = (0.5, 0.5, 0), where the gap counts as direct. Their density-of-states mass, that of one band with both spins which would hold as many carriers as all their valleys do, is 5.09 mₑ. At the edge's own wavevector, the next band of its spin lies 0.48 eV lower. Among the states within 0.1 eV of the edge, that vertical distance falls to about 0.33 eV. The other spin's edge lies about 0.30 eV lower.", "With a gap under 0.1 eV the masses are unsure, since a slight error in the levels could close it, or change a light mass greatly.", "The remaining notes are on the crystal's structure and ground state.", "The magnetic order is undecided, since the lowest states are too close to rank with confidence.", "In r²SCAN, a gap as narrow as this crystal's is often half the real one, or less."]}, "run_times": {"this_property": ["Our DFT code, r²SCAN single point with band energies, 6 runs (19 atoms, 405 k-points, spin-polarised): from 30 s (bands at 21 k-points) to 1.7 min (bands at 320 k-points) on 16 vCPUs (AMD EPYC), summing to 5.7 min.", "BoltzTraP2, band interpolation and Boltzmann transport (19 atoms, 5 bands, 583 irreducible k-points): 25 s on 4 vCPUs (Intel Xeon).", "Together these used 92 vCPU-minutes."]}}